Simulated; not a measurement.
{"formula": "Cs2Tl2CaCl6", "space_group": "C2/m", "property": "spin–orbit splittings at the band edges", "method": {"name": "r²SCAN with spin–orbit coupling", "program": "dft", "known_error": "In our tests on 11 semiconductors with no atom heavier than tellurium, r²SCAN's split-off energies were typically 5% under the measured ones (in Carrier and Wei, arXiv:cond-mat/0403409), while its gaps are usually too narrow, and its spin splittings have had only one test against measurement (Sakano et al., arXiv:1205.3005)."}, "notes": ["The bands, and so the gap, were made self-consistent with spin–orbit coupling, with no atom moved.", "The crystal has an inversion, which with time reversal keeps every level twofold, so no band's spins are split.", "Coordinates of k are in the reciprocal axes of the conventional cell.", "The remaining notes are on the crystal's structure and ground state.", "Without spin–orbit coupling, the gap in r²SCAN+rVV10 of a halide of Tl or Pb is typically about 10% too narrow.", "With spin–orbit coupling a gap in r²SCAN+rVV10 is usually too narrow, so it needn't be nearer the real one than the gap without."], "structure": {"cell": {"a": 8.622, "b": 13.536, "c": 7.108, "beta": 111.61}, "sites": [["Cs", "4g", 0, 0.3483, 0], ["Tl", "4h", 0, 0.1805, 0.5], ["Ca", "2a", 0, 0, 0], ["Cl", "4i", 0.1741, 0, 0.7472], ["Cl", "8j", 0.211, 0.144, 0.2307]], "relaxed_in": "r²SCAN+rVV10", "starting_structure": "a calculated one from the Alexandria database"}, "values": {"r²SCAN_gap_without_the_coupling_eV": 4.27, "r²SCAN_gap_with_the_coupling_eV": 4.0, "valence_top_at": "zone-boundary point k = (0.5, 0.5, 0)", "conduction_bottom_at": "zone-boundary point k = (0, 0, 0.5)", "valence_spin_splitting_meV": 0, "valence_spin_splitting_coefficient_α_eV_Å": 0, "conduction_spin_splitting_meV": 0, "conduction_spin_splitting_coefficient_α_eV_Å": 0}, "ground_state": {"method": "r²SCAN+rVV10", "program": "dft", "energy_above_hull_meV_per_atom": 76, "magnetic_order": "none"}, "notes_on_the_results": {"notes": ["Without the coupling, neither edge is a threefold level that lies clear of the other bands, so no split-off energy is given."]}, "run_times": {"this_property": ["r²SCAN single point, 2 runs (11 atoms): 12 s (24 k-points) and 30 s (120 k-points) on 4 vCPUs (Intel Xeon).", "r²SCAN single point with band energies, 2 runs (11 atoms, 24 k-points): 9 s (bands at 53 k-points) and 14 s (bands at 80 k-points) on 16 vCPUs.", "r²SCAN single point with band energies (11 atoms, 24 k-points, bands at 34 k-points): 24 s on 4 vCPUs (Intel Xeon).", "r²SCAN+SOC single point with band energies (11 atoms, 24 k-points, with a search for the band edges over many further k-points): 22 s on 16 vCPUs (Intel Xeon).", "Together these used 16 vCPU-minutes."]}}